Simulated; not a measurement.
{"formula": "C2H4N12", "space_group": "P2_1/c", "property": "relaxed structure and formation energy", "method": {"name": "r²SCAN+rVV10", "program": "dft", "known_error": "On molecular and organic crystals with hydrogen in our tests, none with a Hubbard U, it put 14 formation energies 0.1 eV per atom below their measured enthalpies, and made volumes 5% too small, on average. Its competing phases and elements may have used any of our builds. Put on one zero, their energies agreed within 0.13 meV per atom in nine of ten, but about one magnetic run in fifty ended in another state."}, "notes": ["The hull is built from a list of measured and predicted phases of these elements, in the same method. Most of those were relaxed by a learned potential and then loosely by DFT, which in a few left the potential's cell as it was.", "The formation energy leaves out zero-point energy, which matters with so much hydrogen, and in our tests those of compounds rich in N–H bonds lay 0.06 to 0.19 eV per atom below their measured enthalpies.", "The cohesive energy is relative to free atoms, and not to free molecules.", "An organic compound can lie far above the hull and still keep, since its bonds change only over high barriers.", "The groups are judged by their atoms' distances, and leave out bonds to metals.", "A label such as H1 counts that element's sites, in the structure's order.", "The formation energy is relative to graphite, H₂ molecules and N₂ molecules.", "Our list of phases has no other structure of this formula, so none was compared.", "In a crystal of molecules, the gap in r²SCAN+rVV10 was typically 35 to 45% narrower than by G₀W₀ in our tests."], "structure": {"cell": {"a": 6.352, "b": 5.583, "c": 12.407, "beta": 121.6}, "sites": [["C", "4e", 0.1602, 0.2495, 0.0848], ["H", "4e", 0.0687, 0.027, 0.789], ["H", "4e", 0.2731, 0.2488, 0.3519], ["N", "4e", 0.0161, 0.0475, 0.0499], ["N", "4e", 0.1275, 0.1831, 0.7699], ["N", "4e", 0.2088, 0.1282, 0.6893], ["N", "4e", 0.2712, 0.1398, 0.5332], ["N", "4e", 0.3496, 0.5585, 0.2024], ["N", "4e", 0.3847, 0.549, 0.1074]], "relaxed_in": "r²SCAN+rVV10", "before_relaxation": {"source": "a measured one from the Crystallography Open Database", "space_group": "P2_1/c", "cell": {"a": 6.485, "b": 5.583, "c": 12.567, "beta": 120.28}, "sites": [["C", "4e", 0.1605, 0.2458, 0.0865], ["H", "4e", 0.0674, 0.076, 0.7834], ["H", "4e", 0.2614, 0.248, 0.3434], ["N", "4e", 0.0181, 0.0403, 0.0507], ["N", "4e", 0.1335, 0.206, 0.7723], ["N", "4e", 0.2106, 0.1414, 0.6909], ["N", "4e", 0.2647, 0.1408, 0.534], ["N", "4e", 0.3495, 0.5467, 0.2053], ["N", "4e", 0.3805, 0.5452, 0.1101]]}}, "values": {"formation_energy_eV_per_atom": 0.346, "energy_above_hull_meV_per_atom": 494, "cohesive_energy_eV_per_atom": 4.23, "band_gap_eV": 2.1, "gap_is_direct": false, "least_direct_gap_eV": 2.16, "density_g_per_cm3": 1.74, "volume_Å3_per_atom": 10.41, "magnetic_order": "none", "covalent_groups_of_non_metals_per_formula_unit": {"C2H4N12": 1}, "dimensions_of_bonding": 0, "is_polar": false, "nearest_neighbours_Å": {"H–N": 1.02, "N–N": 1.26, "C–N": 1.33}, "neighbours": {"C": "3 N (1 at 1.33, 1 at 1.35 and 1 at 1.37 Å)", "H1": "1 N at 1.02 Å, facing 1 N at 2.20 Å (N–H···N 152°)", "H2": "1 N at 1.02 Å, facing 1 N at 2.25 Å (N–H···N 132°)", "N1 and N4": "1 N at 1.26 to 1.34 Å and 1 C at 1.33 to 1.37 Å (N–N–C 105 to 113°)", "N2": "2 H at 1.02 Å (110° apart) and 1 N at 1.38 Å", "N3": "2 N at 1.33 and 1.38 Å and 1 C at 1.35 Å", "N5 and N6": "2 N at 1.31 to 1.34 Å (106 to 112° apart)"}, "lowest_mixture_of_other_formulas": [{"formula": "C3H6N6", "space_group": "P2_1/c", "share_of_atoms": 0.556, "formation_energy_eV_per_atom": -0.23}, {"formula": "N2", "space_group": "P4_2/mnm", "share_of_atoms": 0.444, "formation_energy_eV_per_atom": -0.047, "structure_is_from": "the Materials Project"}], "energy_above_that_mixture_meV_per_atom": 494}, "measured": ["Measured at 153 K: a = 6.485 Å, b = 5.583 Å, c = 12.567 Å and β = 120.28° (Li et al., New Journal of Chemistry, 2012; COD 7052926). The relaxed volume is 4.6% smaller. In the measured cell, the relaxed fractional coordinates put every atom but H within 0.14 Å of its measured place, and every H within 0.29 Å. A measured place of H is often rough, above all where it was found with X-rays, which hardly see H and put it too near the atom that it is bonded to.", "Measured: volume 10.91 Å³/atom (153 K, diffraction)."], "notes_on_the_results": {"notes": ["DFT reaches this structure both by itself and after a learned potential has taken the relaxation's first steps. No distortion of lower symmetry was looked for, except any that an order of spins or orbitals brings, so the crystal may be unstable against one.", "The strongest bonds, judged by their lengths, form separate C₂H₄N₁₂ groups, and the shortest contact between those is H–N at 2.20 Å. Between atoms other than H it is N–N at 2.96 Å.", "The relaxed crystal is itself among the listed phases, and the Materials Project or the COD lists a sample in its space group.", "No moments survive from a start with parallel spins.", "The band gap is indirect, from a point near k = (0.21, 0.25, −0.04) to the zone-boundary point k = (0.5, 0, −1). The least direct gap lies at a point near k = (0.28, 0.11, 0.2). Here k is in the reciprocal axes of the conventional cell."]}, "run_times": {"relaxation_and_ground_state": ["The learned potential PET-MAD, first guess at the structure, which DFT may not use (36 atoms): 22 s on 4 vCPUs (AMD EPYC).", "r²SCAN+rVV10 single point, 2 runs (36 atoms, 24 k-points, spin-polarised): 9 to 10 s each on 16 vCPUs (AMD EPYC).", "r²SCAN+rVV10 relaxation, 5 runs (36 atoms): from 8 s (24 k-points, 2 steps) to 23 s (24 k-points, 16 steps) on 16 vCPUs, summing to 63 s.", "r²SCAN+rVV10 single point with band energies, 2 runs (36 atoms, 24 k-points): 10 s (bands at 70 k-points) and 12 s (bands at 60 k-points) on 16 vCPUs (AMD EPYC).", "Together these used 29 vCPU-minutes."]}}